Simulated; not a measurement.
{"material": "amorphous Si₀.₇P₀.₃O₂.₁₅ on GaN", "family": "amorphous insulators on GaN and silicon carbide", "design": {"channel": "GaN", "host": "Si", "guest": "P", "share": 0.3, "nitrogen": 0}, "what": "one periodic stack of amorphous Si₀.₇P₀.₃O₂.₁₅ and GaN(0001), with two interfaces", "formula": "Ga120H18N120O95P12Si28", "method": "Quenched from the melt with the learned potential PET-MAD, and partly relaxed in r²SCAN with the channel's inner planes held. The barriers use this stack's line-up, HSE06 edges for the channel, and dielectric-dependent PBE0 edges for the vibrating glass. The channel is two mirrored halves, whose backs are capped with hydrogen and face each other across a gap.", "check_against_measurements": {"summary": "Barriers for holes were compared with 18 photoemission values from three groups, mostly of simple oxides on GaN. A change of insulator within one group's values was 0.63 eV off, against 1.03 eV for predicting no change, but among the metal oxides alone it was hardly better than predicting no change. Barriers for electrons failed the same check (1.6 eV off, no better than no change), and oxynitrides, the interface's own dipole and the other properties are unchecked.", "properties": {"barrier for holes": {"bar": "missed, with an error in a change of 0.63 eV, where 0.5 was allowed and predicting no change gives 1.03", "least_change_taken_as_resolved": "0.65 eV"}}, "failed": {"barrier for electrons": "an error in a change of 1.63 eV, against a bar of 0.50 and 1.60 for predicting no change"}}, "known_limit": "Against 12 measured cases on GaN and SiC, ten of this method's conduction edges were within about 0.8 eV, as often high as low. MgO's was about 3 eV too low, and that of an oxide of Al and Ti 1.5 eV too high. So a change in the barrier for electrons between insulators was no better than predicting none.", "caveats": ["By our own rule, a cell is partly crystallised if its cations' strongest Bragg peak is over half a perfect crystal's. Glassy ones have 0.15 to 0.4 of it, and some lie between.", "The hybrid's gaps of these glasses can miss those of real films by about 2 eV either way. Silica's is 9.9 eV against a measured 8.9 (Afanas'ev and Stesmans, 2000), and MgO's barriers on GaN are 2.3 eV for holes and 0.1 for electrons, against a measured 1.2 and 2.8 (Supardan and colleagues, 2019)."], "against_photoemission": "This very pair wasn't compared. In the check's SiO₂ on GaN, the barrier for holes is within 0.1 eV of the median of 2 series of measurements (whose values span 1.2 eV). This design may miss by another amount.", "quench_ps": 13.8, "partly_crystallised": false, "strongest_bragg_peak_of_the_cations": 0.23, "barriers_ev": {"electrons": 5.331, "holes": 0.889}, "r2scan_gap_at_one_k_point_ev": 0.526, "largest_force_left_ev_angstrom": 0.062, "structure_from_learned_potential": {"lattice_angstrom": [[9.567, 5.524, 0.0], [-9.567, 5.524, 0.0], [0.0, 0.0, 47.788]], "sites_fractional": [["Ga", 0.9973, 0.5002, 0.5882], ["Ga", 0.1799, 0.8404, 0.5868], ["Ga", 0.0024, 0.0042, 0.5888], ["Ga", 0.1591, 0.331, 0.5854], ["Ga", 0.3338, 0.6703, 0.5877], ["Ga", 0.3215, 0.1615, 0.5865], ["Ga", 0.4963, 0.5015, 0.5808], ["Ga", 0.6667, 0.8377, 0.585], ["Ga", 0.4877, 0.9923, 0.5831], ["Ga", 0.6652, 0.3325, 0.5865], ["Ga", 0.8316, 0.6673, 0.5885], ["Ga", 0.8325, 0.1668, 0.5872], ["N", 0.1654, 0.6648, 0.5739], ["N", 0.3338, 0.007, 0.5706], ["N", 0.1618, 0.1676, 0.5723], ["N", 0.3276, 0.4989, 0.5737], ["N", 0.4972, 0.8321, 0.5722], ["N", 0.4939, 0.3312, 0.575], ["N", 0.6646, 0.6682, 0.5733], ["N", 0.8344, 0.0007, 0.5734], ["N", 0.6617, 0.1611, 0.5746], ["N", 0.8312, 0.5018, 0.5741], ["N", 0.0045, 0.8353, 0.5766], ["N", 0.9949, 0.3352, 0.573], ["Ga", 0.1661, 0.6659, 0.5331], ["Ga", 0.3328, 0.0006, 0.531], ["Ga", 0.1655, 0.1662, 0.5322], ["Ga", 0.3309, 0.4998, 0.5321], ["Ga", 0.4993, 0.8326, 0.5317], ["Ga", 0.4989, 0.3312, 0.5324], ["Ga", 0.6681, 0.6681, 0.5319], ["Ga", 0.8346, 0.001, 0.5328], ["Ga", 0.667, 0.1659, 0.5327], ["Ga", 0.8342, 0.501, 0.5331], ["Ga", 0.0012, 0.8344, 0.5339], ["Ga", 0.9991, 0.334, 0.5326], ["N", 0.0, 0.5, 0.5194], ["N", 0.1667, 0.8333, 0.5194], ["N", 0.0, 0.0, 0.5194], ["N", 0.1667, 0.3333, 0.5194], ["N", 0.3333, 0.6667, 0.5194], ["N", 0.3333, 0.1667, 0.5194], ["N", 0.5, 0.5, 0.5194], ["N", 0.6667, 0.8333, 0.5194], ["N", 0.5, 0.0, 0.5194], ["N", 0.6667, 0.3333, 0.5194], ["N", 0.8333, 0.6667, 0.5194], ["N", 0.8333, 0.1667, 0.5194], ["Ga", 0.0, 0.5, 0.4784], ["Ga", 0.1667, 0.8333, 0.4784], ["Ga", 0.0, 0.0, 0.4784], ["Ga", 0.1667, 0.3333, 0.4784], ["Ga", 0.3333, 0.6667, 0.4784], ["Ga", 0.3333, 0.1667, 0.4784], ["Ga", 0.5, 0.5, 0.4784], ["Ga", 0.6667, 0.8333, 0.4784], ["Ga", 0.5, 0.0, 0.4784], ["Ga", 0.6667, 0.3333, 0.4784], ["Ga", 0.8333, 0.6667, 0.4784], ["Ga", 0.8333, 0.1667, 0.4784], ["N", 0.1667, 0.6667, 0.465], ["N", 0.3333, 1.0, 0.465], ["N", 0.1667, 0.1667, 0.465], ["N", 0.3333, 0.5, 0.465], ["N", 0.5, 0.8333, 0.465], ["N", 0.5, 0.3333, 0.465], ["N", 0.6667, 0.6667, 0.465], ["N", 0.8333, 1.0, 0.465], ["N", 0.6667, 0.1667, 0.465], ["N", 0.8333, 0.5, 0.465], ["N", 0.0, 0.8333, 0.465], ["N", 1.0, 0.3333, 0.465], ["Ga", 0.1667, 0.6667, 0.4241], ["Ga", 0.3333, 1.0, 0.4241], ["Ga", 0.1667, 0.1667, 0.4241], ["Ga", 0.3333, 0.5, 0.4241], ["Ga", 0.5, 0.8333, 0.4241], ["Ga", 0.5, 0.3333, 0.4241], ["Ga", 0.6667, 0.6667, 0.4241], ["Ga", 0.8333, 1.0, 0.4241], ["Ga", 0.6667, 0.1667, 0.4241], ["Ga", 0.8333, 0.5, 0.4241], ["Ga", 0.0, 0.8333, 0.4241], ["Ga", 1.0, 0.3333, 0.4241], ["N", 0.0, 0.5, 0.4107], ["N", 0.1667, 0.8333, 0.4107], ["N", 0.0, 0.0, 0.4107], ["N", 0.1667, 0.3333, 0.4107], ["N", 0.3333, 0.6667, 0.4107], ["N", 0.3333, 0.1667, 0.4107], ["N", 0.5, 0.5, 0.4107], ["N", 0.6667, 0.8333, 0.4107], ["N", 0.5, 0.0, 0.4107], ["N", 0.6667, 0.3333, 0.4107], ["N", 0.8333, 0.6667, 0.4107], ["N", 0.8333, 0.1667, 0.4107], ["Ga", 0.0, 0.5, 0.3697], ["Ga", 0.1667, 0.8333, 0.3697], ["Ga", 0.0, 0.0, 0.3697], ["Ga", 0.1667, 0.3333, 0.3697], ["Ga", 0.3333, 0.6667, 0.3697], ["Ga", 0.3333, 0.1667, 0.3697], ["Ga", 0.5, 0.5, 0.3697], ["Ga", 0.6667, 0.8333, 0.3697], ["Ga", 0.5, 0.0, 0.3697], ["Ga", 0.6667, 0.3333, 0.3697], ["Ga", 0.8333, 0.6667, 0.3697], ["Ga", 0.8333, 0.1667, 0.3697], ["N", 0.1667, 0.6667, 0.3563], ["N", 0.3333, 1.0, 0.3563], ["N", 0.1667, 0.1667, 0.3563], ["N", 0.3333, 0.5, 0.3563], ["N", 0.5, 0.8333, 0.3563], ["N", 0.5, 0.3333, 0.3563], ["N", 0.6667, 0.6667, 0.3563], ["N", 0.8333, 1.0, 0.3563], ["N", 0.6667, 0.1667, 0.3563], ["N", 0.8333, 0.5, 0.3563], ["N", 0.0, 0.8333, 0.3563], ["N", 1.0, 0.3333, 0.3563], ["H", 0.3333, 1.0, 0.335], ["H", 0.1667, 0.1667, 0.335], ["H", 0.3333, 0.5, 0.335], ["H", 0.5, 0.8333, 0.335], ["H", 0.6667, 0.6667, 0.335], ["H", 0.6667, 0.1667, 0.335], ["H", 0.8333, 0.5, 0.335], ["H", 0.0, 0.8333, 0.335], ["H", 1.0, 0.3333, 0.335], ["Ga", 0.0036, 0.4978, 0.9993], ["Ga", 0.1749, 0.8333, 0.0001], ["Ga", 0.0197, 0.9981, 0.9949], ["Ga", 0.1734, 0.3342, 0.9993], ["Ga", 0.3446, 0.6713, 0.9982], ["Ga", 0.3434, 0.1679, 0.0002], ["Ga", 0.4904, 0.4935, 0.0005], ["Ga", 0.6725, 0.8394, 0.0003], ["Ga", 0.5065, 0.0084, 0.9983], ["Ga", 0.671, 0.3462, 0.0015], ["Ga", 0.841, 0.6739, 0.0032], ["Ga", 0.8416, 0.1708, 0.0025], ["N", 0.1729, 0.6639, 0.0119], ["N", 0.341, 0.001, 0.0138], ["N", 0.1743, 0.1669, 0.0119], ["N", 0.3317, 0.5028, 0.0141], ["N", 0.5073, 0.8417, 0.013], ["N", 0.5052, 0.3369, 0.0154], ["N", 0.6632, 0.6666, 0.0122], ["N", 0.8464, 0.0015, 0.0109], ["N", 0.6745, 0.1772, 0.0126], ["N", 0.8405, 0.5047, 0.0137], ["N", 0.0099, 0.8373, 0.0143], ["N", 0.0053, 0.334, 0.0147], ["Ga", 0.1678, 0.6661, 0.0534], ["Ga", 0.3346, 0.0003, 0.0542], ["Ga", 0.1673, 0.1663, 0.0532], ["Ga", 0.3325, 0.5003, 0.0543], ["Ga", 0.5002, 0.8344, 0.0539], ["Ga", 0.5002, 0.3335, 0.0552], ["Ga", 0.6649, 0.666, 0.054], ["Ga", 0.8363, 0.9997, 0.0535], ["Ga", 0.6668, 0.1677, 0.0541], ["Ga", 0.8346, 0.5, 0.0546], ["Ga", 0.0025, 0.8355, 0.0545], ["Ga", 0.0014, 0.3341, 0.0547], ["N", 0.0, 0.5, 0.0677], ["N", 0.1667, 0.8333, 0.0677], ["N", 0.0, 0.0, 0.0677], ["N", 0.1667, 0.3333, 0.0677], ["N", 0.3333, 0.6667, 0.0677], ["N", 0.3333, 0.1667, 0.0677], ["N", 0.5, 0.5, 0.0677], ["N", 0.6667, 0.8333, 0.0677], ["N", 0.5, 0.0, 0.0677], ["N", 0.6667, 0.3333, 0.0677], ["N", 0.8333, 0.6667, 0.0677], ["N", 0.8333, 0.1667, 0.0677], ["Ga", 0.0, 0.5, 0.1087], ["Ga", 0.1667, 0.8333, 0.1087], ["Ga", 0.0, 0.0, 0.1087], ["Ga", 0.1667, 0.3333, 0.1087], ["Ga", 0.3333, 0.6667, 0.1087], ["Ga", 0.3333, 0.1667, 0.1087], ["Ga", 0.5, 0.5, 0.1087], ["Ga", 0.6667, 0.8333, 0.1087], ["Ga", 0.5, 0.0, 0.1087], ["Ga", 0.6667, 0.3333, 0.1087], ["Ga", 0.8333, 0.6667, 0.1087], ["Ga", 0.8333, 0.1667, 0.1087], ["N", 0.1667, 0.6667, 0.1221], ["N", 0.3333, 1.0, 0.1221], ["N", 0.1667, 0.1667, 0.1221], ["N", 0.3333, 0.5, 0.1221], ["N", 0.5, 0.8333, 0.1221], ["N", 0.5, 0.3333, 0.1221], ["N", 0.6667, 0.6667, 0.1221], ["N", 0.8333, 1.0, 0.1221], ["N", 0.6667, 0.1667, 0.1221], ["N", 0.8333, 0.5, 0.1221], ["N", 0.0, 0.8333, 0.1221], ["N", 1.0, 0.3333, 0.1221], ["Ga", 0.1667, 0.6667, 0.163], ["Ga", 0.3333, 1.0, 0.163], ["Ga", 0.1667, 0.1667, 0.163], ["Ga", 0.3333, 0.5, 0.163], ["Ga", 0.5, 0.8333, 0.163], ["Ga", 0.5, 0.3333, 0.163], ["Ga", 0.6667, 0.6667, 0.163], ["Ga", 0.8333, 1.0, 0.163], ["Ga", 0.6667, 0.1667, 0.163], ["Ga", 0.8333, 0.5, 0.163], ["Ga", 0.0, 0.8333, 0.163], ["Ga", 1.0, 0.3333, 0.163], ["N", 0.0, 0.5, 0.1764], ["N", 0.1667, 0.8333, 0.1764], ["N", 0.0, 0.0, 0.1764], ["N", 0.1667, 0.3333, 0.1764], ["N", 0.3333, 0.6667, 0.1764], ["N", 0.3333, 0.1667, 0.1764], ["N", 0.5, 0.5, 0.1764], ["N", 0.6667, 0.8333, 0.1764], ["N", 0.5, 0.0, 0.1764], ["N", 0.6667, 0.3333, 0.1764], ["N", 0.8333, 0.6667, 0.1764], ["N", 0.8333, 0.1667, 0.1764], ["Ga", 0.0, 0.5, 0.2174], ["Ga", 0.1667, 0.8333, 0.2174], ["Ga", 0.0, 0.0, 0.2174], ["Ga", 0.1667, 0.3333, 0.2174], ["Ga", 0.3333, 0.6667, 0.2174], ["Ga", 0.3333, 0.1667, 0.2174], ["Ga", 0.5, 0.5, 0.2174], ["Ga", 0.6667, 0.8333, 0.2174], ["Ga", 0.5, 0.0, 0.2174], ["Ga", 0.6667, 0.3333, 0.2174], ["Ga", 0.8333, 0.6667, 0.2174], ["Ga", 0.8333, 0.1667, 0.2174], ["N", 0.1667, 0.6667, 0.2308], ["N", 0.3333, 1.0, 0.2308], ["N", 0.1667, 0.1667, 0.2308], ["N", 0.3333, 0.5, 0.2308], ["N", 0.5, 0.8333, 0.2308], ["N", 0.5, 0.3333, 0.2308], ["N", 0.6667, 0.6667, 0.2308], ["N", 0.8333, 1.0, 0.2308], ["N", 0.6667, 0.1667, 0.2308], ["N", 0.8333, 0.5, 0.2308], ["N", 0.0, 0.8333, 0.2308], ["N", 1.0, 0.3333, 0.2308], ["H", 0.3333, 1.0, 0.2521], ["H", 0.1667, 0.1667, 0.2521], ["H", 0.3333, 0.5, 0.2521], ["H", 0.5, 0.8333, 0.2521], ["H", 0.6667, 0.6667, 0.2521], ["H", 0.6667, 0.1667, 0.2521], ["H", 0.8333, 0.5, 0.2521], ["H", 0.0, 0.8333, 0.2521], ["H", 1.0, 0.3333, 0.2521], ["O", 0.1952, 0.6943, 0.659], ["O", 0.7011, 0.045, 0.9141], ["Si", 0.5276, 0.325, 0.8854], ["Si", 0.9287, 0.0968, 0.8036], ["O", 0.4153, 0.1655, 0.8768], ["O", 0.1897, 0.1173, 0.6741], ["O", 0.3147, 0.8551, 0.6146], ["O", 0.466, 0.8595, 0.655], ["Si", 0.2909, 0.1067, 0.6515], ["O", 0.2681, 0.5107, 0.9007], ["O", 0.8311, 0.674, 0.7861], ["O", 0.7821, 0.5853, 0.9161], ["O", 0.762, 0.311, 0.801], ["O", 0.9805, 0.0386, 0.6263], ["O", 0.7587, 0.3535, 0.7131], ["O", 0.9411, 0.6417, 0.6633], ["O", 0.3617, 0.5749, 0.8458], ["O", 0.2458, 0.3573, 0.6996], ["O", 0.8005, 0.9564, 0.8175], ["O", 0.5851, 0.7295, 0.7648], ["P", 0.9093, 0.3577, 0.8139], ["O", 0.1762, 0.2399, 0.902], ["Si", 0.9238, 0.4007, 0.7122], ["O", 0.5179, 0.4444, 0.8671], ["Si", 0.9945, 0.324, 0.9499], ["O", 0.3954, 0.8882, 0.7762], ["O", 0.6721, 0.3236, 0.6235], ["O", 0.2368, 0.0689, 0.6192], ["O", 0.6756, 0.881, 0.958], ["O", 0.257, 0.0034, 0.9185], ["O", 0.1094, 0.3811, 0.8669], ["O", 0.848, 0.6953, 0.9657], ["Si", 0.6127, 0.2001, 0.7878], ["Si", 0.4738, 0.328, 0.951], ["O", 0.494, 0.341, 0.9177], ["O", 0.6479, 0.4274, 0.9613], ["O", 0.9339, 0.5949, 0.8808], ["O", 0.408, 0.6531, 0.6228], ["O", 0.5271, 0.7812, 0.9109], ["O", 0.4889, 0.8492, 0.7318], ["O", 0.8449, 0.1676, 0.9595], ["O", 0.6473, 0.8678, 0.6226], ["O", 0.3302, 0.8405, 0.8301], ["O", 0.3878, 0.0592, 0.7448], ["Si", 0.8147, 0.4703, 0.861], ["Si", 0.4166, 0.2249, 0.7497], ["O", 0.4066, 0.4096, 0.9666], ["O", 0.9362, 0.724, 0.7352], ["P", 0.1921, 0.7788, 0.8478], ["O", 0.0683, 0.9798, 0.9583], ["O", 0.7452, 0.528, 0.8388], ["P", 0.6906, 0.8008, 0.686], ["O", 0.0028, 0.535, 0.7325], ["O", 0.0373, 0.7607, 0.9217], ["Si", 0.0143, 0.2144, 0.7432], ["Si", 0.5787, 0.9275, 0.8938], ["O", 0.6824, 0.7216, 0.8511], ["P", 0.429, 0.6111, 0.8148], ["O", 0.0836, 0.7249, 0.768], ["O", 0.9906, 0.4482, 0.6809], ["Si", 0.1589, 0.0475, 0.788], ["O", 0.9665, 0.4428, 0.9622], ["P", 0.1421, 0.3498, 0.8981], ["O", 0.0239, 0.4603, 0.7969], ["O", 0.9259, 0.1225, 0.7697], ["O", 0.3162, 0.981, 0.662], ["O", 0.7927, 0.7475, 0.6788], ["Si", 0.6186, 0.5583, 0.8436], ["Si", 0.1393, 0.9027, 0.9414], ["O", 0.2417, 0.9854, 0.8044], ["Si", 0.4889, 0.9887, 0.7483], ["O", 0.5619, 0.7015, 0.6638], ["O", 0.0631, 0.7198, 0.8318], ["P", 0.0673, 0.6959, 0.735], ["O", 0.0764, 0.1009, 0.8083], ["O", 0.5639, 0.0381, 0.9614], ["Si", 0.5397, 0.7327, 0.9422], ["Si", 0.0331, 0.5682, 0.6571], ["O", 0.327, 0.5654, 0.7925], ["P", 0.9982, 0.1798, 0.636], ["O", 0.7952, 0.6825, 0.6247], ["O", 0.4518, 0.959, 0.892], ["O", 0.4067, 0.6806, 0.9618], ["O", 0.1193, 0.311, 0.9629], ["O", 0.6057, 0.6319, 0.9416], ["O", 0.1361, 0.301, 0.6236], ["Si", 0.6732, 0.8506, 0.8376], ["O", 0.4121, 0.1766, 0.9645], ["O", 0.0265, 0.9175, 0.7708], ["Si", 0.6936, 0.0373, 0.9476], ["O", 0.0127, 0.1987, 0.6679], ["O", 0.6208, 0.2249, 0.673], ["Si", 0.3045, 0.4183, 0.732], ["O", 0.7422, 0.9481, 0.681], ["O", 0.5196, 0.5368, 0.8162], ["O", 0.2083, 0.6709, 0.8673], ["O", 0.3792, 0.5902, 0.7296], ["O", 0.5875, 0.0831, 0.715], ["O", 0.5335, 0.7725, 0.8176], ["Si", 0.2417, 0.5454, 0.8679], ["P", 0.9534, 0.7565, 0.7691], ["Si", 0.3689, 0.9515, 0.8041], ["O", 0.9144, 0.2199, 0.8196], ["O", 0.043, 0.1226, 0.7193], ["O", 0.9294, 0.2708, 0.7246], ["O", 0.2592, 0.1632, 0.7661], ["O", 0.6623, 0.485, 0.6627], ["O", 0.5051, 0.2621, 0.7146], ["P", 0.5153, 0.7278, 0.739], ["O", 0.01, 0.5083, 0.6258], ["P", 0.9166, 0.7019, 0.9001], ["O", 0.2163, 0.8996, 0.8682], ["Si", 0.5979, 0.3267, 0.6518], ["O", 0.546, 0.2843, 0.7726], ["P", 0.5211, 0.7717, 0.6406], ["Si", 0.7971, 0.6368, 0.6566], ["Si", 0.3125, 0.8459, 0.6493], ["O", 0.6332, 0.1008, 0.7656], ["O", 0.0136, 0.3353, 0.9158], ["O", 0.4309, 0.2587, 0.648], ["O", 0.6861, 0.3523, 0.8799], ["Si", 0.127, 0.1999, 0.6912], ["O", 0.1622, 0.352, 0.7505], ["O", 0.8975, 0.8077, 0.8858], ["Si", 0.3367, 0.0095, 0.89], ["O", 0.5093, 0.098, 0.8123], ["O", 0.2056, 0.84, 0.963], ["O", 0.4136, 0.3731, 0.7414], ["P", 0.6128, 0.2234, 0.7058], ["O", 0.894, 0.402, 0.8445], ["O", 0.6428, 0.9293, 0.8633], ["O", 0.1806, 0.7777, 0.7156], ["O", 0.8712, 0.1885, 0.6255], ["Si", 0.724, 0.5887, 0.9466], ["O", 0.6225, 0.7329, 0.714]]}, "structure_after_r2scan": {"lattice_angstrom": [[9.567, 5.524, 0.0], [-9.567, 5.524, 0.0], [0.0, 0.0, 47.788]], "sites_fractional": [["Ga", 0.9971, 0.4993, 0.5892], ["Ga", 0.1806, 0.8406, 0.5876], ["Ga", 0.0018, 0.003, 0.5893], ["Ga", 0.1584, 0.3296, 0.5863], ["Ga", 0.3341, 0.6695, 0.588], ["Ga", 0.3214, 0.1601, 0.5872], ["Ga", 0.496, 0.5014, 0.5817], ["Ga", 0.6661, 0.8373, 0.5856], ["Ga", 0.487, 0.9916, 0.5844], ["Ga", 0.6637, 0.3308, 0.5871], ["Ga", 0.8302, 0.6656, 0.5894], ["Ga", 0.8316, 0.1659, 0.5879], ["N", 0.1651, 0.6644, 0.5745], ["N", 0.3335, 0.0059, 0.5709], ["N", 0.1617, 0.1666, 0.5727], ["N", 0.3266, 0.4974, 0.5738], ["N", 0.497, 0.832, 0.5724], ["N", 0.493, 0.3309, 0.5749], ["N", 0.6647, 0.6682, 0.5736], ["N", 0.8338, 0.0, 0.5736], ["N", 0.6616, 0.16, 0.5747], ["N", 0.8302, 0.5001, 0.5747], ["N", 0.0035, 0.8339, 0.5771], ["N", 0.9947, 0.3345, 0.5734], ["Ga", 0.166, 0.6658, 0.5335], ["Ga", 0.3331, 0.0006, 0.5313], ["Ga", 0.1656, 0.1663, 0.5327], ["Ga", 0.3306, 0.4994, 0.5324], ["Ga", 0.4994, 0.8329, 0.5321], ["Ga", 0.4986, 0.3312, 0.5327], ["Ga", 0.6681, 0.6682, 0.5323], ["Ga", 0.8344, 0.001, 0.5331], ["Ga", 0.6667, 0.1653, 0.5331], ["Ga", 0.8341, 0.5007, 0.5336], ["Ga", 0.001, 0.8341, 0.5343], ["Ga", 0.999, 0.334, 0.5331], ["N", 0.0, 0.5, 0.5194], ["N", 0.1667, 0.8333, 0.5194], ["N", 0.0, 0.0, 0.5194], ["N", 0.1667, 0.3333, 0.5194], ["N", 0.3333, 0.6667, 0.5194], ["N", 0.3333, 0.1667, 0.5194], ["N", 0.5, 0.5, 0.5194], ["N", 0.6667, 0.8333, 0.5194], ["N", 0.5, 0.0, 0.5194], ["N", 0.6667, 0.3333, 0.5194], ["N", 0.8333, 0.6667, 0.5194], ["N", 0.8333, 0.1667, 0.5194], ["Ga", 0.0, 0.5, 0.4784], ["Ga", 0.1667, 0.8333, 0.4784], ["Ga", 0.0, 0.0, 0.4784], ["Ga", 0.1667, 0.3333, 0.4784], ["Ga", 0.3333, 0.6667, 0.4784], ["Ga", 0.3333, 0.1667, 0.4784], ["Ga", 0.5, 0.5, 0.4784], ["Ga", 0.6667, 0.8333, 0.4784], ["Ga", 0.5, 0.0, 0.4784], ["Ga", 0.6667, 0.3333, 0.4784], ["Ga", 0.8333, 0.6667, 0.4784], ["Ga", 0.8333, 0.1667, 0.4784], ["N", 0.1667, 0.6667, 0.465], ["N", 0.3333, 1.0, 0.465], ["N", 0.1667, 0.1667, 0.465], ["N", 0.3333, 0.5, 0.465], ["N", 0.5, 0.8333, 0.465], ["N", 0.5, 0.3333, 0.465], ["N", 0.6667, 0.6667, 0.465], ["N", 0.8333, 1.0, 0.465], ["N", 0.6667, 0.1667, 0.465], ["N", 0.8333, 0.5, 0.465], ["N", 0.0, 0.8333, 0.465], ["N", 1.0, 0.3333, 0.465], ["Ga", 0.1667, 0.6667, 0.4241], ["Ga", 0.3333, 1.0, 0.4241], ["Ga", 0.1667, 0.1667, 0.4241], ["Ga", 0.3333, 0.5, 0.4241], ["Ga", 0.5, 0.8333, 0.4241], ["Ga", 0.5, 0.3333, 0.4241], ["Ga", 0.6667, 0.6667, 0.4241], ["Ga", 0.8333, 1.0, 0.4241], ["Ga", 0.6667, 0.1667, 0.4241], ["Ga", 0.8333, 0.5, 0.4241], ["Ga", 0.0, 0.8333, 0.4241], ["Ga", 1.0, 0.3333, 0.4241], ["N", 0.0, 0.5, 0.4107], ["N", 0.1667, 0.8333, 0.4107], ["N", 0.0, 0.0, 0.4107], ["N", 0.1667, 0.3333, 0.4107], ["N", 0.3333, 0.6667, 0.4107], ["N", 0.3333, 0.1667, 0.4107], ["N", 0.5, 0.5, 0.4107], ["N", 0.6667, 0.8333, 0.4107], ["N", 0.5, 0.0, 0.4107], ["N", 0.6667, 0.3333, 0.4107], ["N", 0.8333, 0.6667, 0.4107], ["N", 0.8333, 0.1667, 0.4107], ["Ga", 0.0, 0.5, 0.3697], ["Ga", 0.1667, 0.8333, 0.3697], ["Ga", 0.0, 0.0, 0.3697], ["Ga", 0.1667, 0.3333, 0.3697], ["Ga", 0.3333, 0.6667, 0.3697], ["Ga", 0.3333, 0.1667, 0.3697], ["Ga", 0.5, 0.5, 0.3697], ["Ga", 0.6667, 0.8333, 0.3697], ["Ga", 0.5, 0.0, 0.3697], ["Ga", 0.6667, 0.3333, 0.3697], ["Ga", 0.8333, 0.6667, 0.3697], ["Ga", 0.8333, 0.1667, 0.3697], ["N", 0.1667, 0.6667, 0.3563], ["N", 0.3333, 1.0, 0.3563], ["N", 0.1667, 0.1667, 0.3563], ["N", 0.3333, 0.5, 0.3563], ["N", 0.5, 0.8333, 0.3563], ["N", 0.5, 0.3333, 0.3563], ["N", 0.6667, 0.6667, 0.3563], ["N", 0.8333, 1.0, 0.3563], ["N", 0.6667, 0.1667, 0.3563], ["N", 0.8333, 0.5, 0.3563], ["N", 0.0, 0.8333, 0.3563], ["N", 1.0, 0.3333, 0.3563], ["H", 0.3333, 1.0, 0.335], ["H", 0.1667, 0.1667, 0.335], ["H", 0.3333, 0.5, 0.335], ["H", 0.5, 0.8333, 0.335], ["H", 0.6667, 0.6667, 0.335], ["H", 0.6667, 0.1667, 0.335], ["H", 0.8333, 0.5, 0.335], ["H", 0.0, 0.8333, 0.335], ["H", 1.0, 0.3333, 0.335], ["Ga", 0.0008, 0.496, 0.9993], ["Ga", 0.1705, 0.8306, 0.0002], ["Ga", 0.0162, 0.9962, 0.995], ["Ga", 0.1728, 0.3334, 0.9986], ["Ga", 0.3411, 0.6703, 0.9988], ["Ga", 0.3406, 0.1663, 0.0003], ["Ga", 0.4883, 0.4919, 0.0007], ["Ga", 0.6697, 0.8381, 0.0004], ["Ga", 0.504, 0.0068, 0.9986], ["Ga", 0.6687, 0.3434, 0.0012], ["Ga", 0.838, 0.6715, 0.0026], ["Ga", 0.8397, 0.1698, 0.0022], ["N", 0.1698, 0.6622, 0.0123], ["N", 0.3377, 0.9984, 0.0137], ["N", 0.1716, 0.1655, 0.0119], ["N", 0.33, 0.5019, 0.0142], ["N", 0.5054, 0.8406, 0.0133], ["N", 0.5041, 0.3354, 0.0155], ["N", 0.6614, 0.6656, 0.0123], ["N", 0.8437, 0.0004, 0.011], ["N", 0.6727, 0.1753, 0.0127], ["N", 0.8378, 0.5028, 0.0136], ["N", 0.006, 0.835, 0.0143], ["N", 0.0037, 0.3326, 0.0146], ["Ga", 0.1673, 0.6657, 0.0535], ["Ga", 0.3341, 0.9998, 0.0541], ["Ga", 0.1667, 0.1663, 0.0531], ["Ga", 0.3319, 0.5, 0.0543], ["Ga", 0.5, 0.8342, 0.0539], ["Ga", 0.5002, 0.3333, 0.0552], ["Ga", 0.6648, 0.666, 0.0539], ["Ga", 0.8361, 0.9997, 0.0534], ["Ga", 0.6667, 0.1677, 0.0541], ["Ga", 0.8342, 0.4998, 0.0545], ["Ga", 0.0018, 0.8351, 0.0544], ["Ga", 0.0013, 0.334, 0.0545], ["N", 0.0, 0.5, 0.0677], ["N", 0.1667, 0.8333, 0.0677], ["N", 0.0, 0.0, 0.0677], ["N", 0.1667, 0.3333, 0.0677], ["N", 0.3333, 0.6667, 0.0677], ["N", 0.3333, 0.1667, 0.0677], ["N", 0.5, 0.5, 0.0677], ["N", 0.6667, 0.8333, 0.0677], ["N", 0.5, 0.0, 0.0677], ["N", 0.6667, 0.3333, 0.0677], ["N", 0.8333, 0.6667, 0.0677], ["N", 0.8333, 0.1667, 0.0677], ["Ga", 0.0, 0.5, 0.1087], ["Ga", 0.1667, 0.8333, 0.1087], ["Ga", 0.0, 0.0, 0.1087], ["Ga", 0.1667, 0.3333, 0.1087], ["Ga", 0.3333, 0.6667, 0.1087], ["Ga", 0.3333, 0.1667, 0.1087], ["Ga", 0.5, 0.5, 0.1087], ["Ga", 0.6667, 0.8333, 0.1087], ["Ga", 0.5, 0.0, 0.1087], ["Ga", 0.6667, 0.3333, 0.1087], ["Ga", 0.8333, 0.6667, 0.1087], ["Ga", 0.8333, 0.1667, 0.1087], ["N", 0.1667, 0.6667, 0.1221], ["N", 0.3333, 1.0, 0.1221], ["N", 0.1667, 0.1667, 0.1221], ["N", 0.3333, 0.5, 0.1221], ["N", 0.5, 0.8333, 0.1221], ["N", 0.5, 0.3333, 0.1221], ["N", 0.6667, 0.6667, 0.1221], ["N", 0.8333, 1.0, 0.1221], ["N", 0.6667, 0.1667, 0.1221], ["N", 0.8333, 0.5, 0.1221], ["N", 0.0, 0.8333, 0.1221], ["N", 1.0, 0.3333, 0.1221], ["Ga", 0.1667, 0.6667, 0.163], ["Ga", 0.3333, 1.0, 0.163], ["Ga", 0.1667, 0.1667, 0.163], ["Ga", 0.3333, 0.5, 0.163], ["Ga", 0.5, 0.8333, 0.163], ["Ga", 0.5, 0.3333, 0.163], ["Ga", 0.6667, 0.6667, 0.163], ["Ga", 0.8333, 1.0, 0.163], ["Ga", 0.6667, 0.1667, 0.163], ["Ga", 0.8333, 0.5, 0.163], ["Ga", 0.0, 0.8333, 0.163], ["Ga", 1.0, 0.3333, 0.163], ["N", 0.0, 0.5, 0.1764], ["N", 0.1667, 0.8333, 0.1764], ["N", 0.0, 0.0, 0.1764], ["N", 0.1667, 0.3333, 0.1764], ["N", 0.3333, 0.6667, 0.1764], ["N", 0.3333, 0.1667, 0.1764], ["N", 0.5, 0.5, 0.1764], ["N", 0.6667, 0.8333, 0.1764], ["N", 0.5, 0.0, 0.1764], ["N", 0.6667, 0.3333, 0.1764], ["N", 0.8333, 0.6667, 0.1764], ["N", 0.8333, 0.1667, 0.1764], ["Ga", 0.0, 0.5, 0.2174], ["Ga", 0.1667, 0.8333, 0.2174], ["Ga", 0.0, 0.0, 0.2174], ["Ga", 0.1667, 0.3333, 0.2174], ["Ga", 0.3333, 0.6667, 0.2174], ["Ga", 0.3333, 0.1667, 0.2174], ["Ga", 0.5, 0.5, 0.2174], ["Ga", 0.6667, 0.8333, 0.2174], ["Ga", 0.5, 0.0, 0.2174], ["Ga", 0.6667, 0.3333, 0.2174], ["Ga", 0.8333, 0.6667, 0.2174], ["Ga", 0.8333, 0.1667, 0.2174], ["N", 0.1667, 0.6667, 0.2308], ["N", 0.3333, 1.0, 0.2308], ["N", 0.1667, 0.1667, 0.2308], ["N", 0.3333, 0.5, 0.2308], ["N", 0.5, 0.8333, 0.2308], ["N", 0.5, 0.3333, 0.2308], ["N", 0.6667, 0.6667, 0.2308], ["N", 0.8333, 1.0, 0.2308], ["N", 0.6667, 0.1667, 0.2308], ["N", 0.8333, 0.5, 0.2308], ["N", 0.0, 0.8333, 0.2308], ["N", 1.0, 0.3333, 0.2308], ["H", 0.3333, 1.0, 0.2521], ["H", 0.1667, 0.1667, 0.2521], ["H", 0.3333, 0.5, 0.2521], ["H", 0.5, 0.8333, 0.2521], ["H", 0.6667, 0.6667, 0.2521], ["H", 0.6667, 0.1667, 0.2521], ["H", 0.8333, 0.5, 0.2521], ["H", 0.0, 0.8333, 0.2521], ["H", 1.0, 0.3333, 0.2521], ["O", 0.1946, 0.6894, 0.6587], ["O", 0.6921, 0.0381, 0.9139], ["Si", 0.503, 0.3119, 0.886], ["Si", 0.919, 0.0788, 0.8046], ["O", 0.3975, 0.1511, 0.8776], ["O", 0.177, 0.1016, 0.6745], ["O", 0.3193, 0.8579, 0.6152], ["O", 0.4648, 0.8535, 0.656], ["Si", 0.2861, 0.1002, 0.6528], ["O", 0.2521, 0.4927, 0.898], ["O", 0.8271, 0.6575, 0.787], ["O", 0.7611, 0.5977, 0.9139], ["O", 0.7694, 0.3044, 0.7989], ["O", 0.9787, 0.0342, 0.6267], ["O", 0.7534, 0.3365, 0.7128], ["O", 0.943, 0.6409, 0.6643], ["O", 0.3397, 0.5565, 0.8434], ["O", 0.2371, 0.3425, 0.7007], ["O", 0.793, 0.9355, 0.8182], ["O", 0.5821, 0.7176, 0.7652], ["P", 0.8981, 0.3382, 0.818], ["O", 0.1472, 0.2196, 0.9011], ["Si", 0.9187, 0.3867, 0.713], ["O", 0.4928, 0.4262, 0.8664], ["Si", 0.9866, 0.3203, 0.9494], ["O", 0.3905, 0.8804, 0.7779], ["O", 0.6483, 0.3003, 0.6236], ["O", 0.2392, 0.0673, 0.6199], ["O", 0.668, 0.8785, 0.9586], ["O", 0.2475, 0.9895, 0.9194], ["O", 0.0855, 0.3631, 0.8655], ["O", 0.8432, 0.6827, 0.9651], ["Si", 0.6136, 0.1897, 0.7882], ["Si", 0.4618, 0.3221, 0.951], ["O", 0.4664, 0.334, 0.9178], ["O", 0.6377, 0.4221, 0.9596], ["O", 0.9124, 0.5775, 0.8814], ["O", 0.4056, 0.6498, 0.6229], ["O", 0.521, 0.7737, 0.9115], ["O", 0.4772, 0.8323, 0.7335], ["O", 0.8384, 0.1637, 0.9595], ["O", 0.6454, 0.8634, 0.6232], ["O", 0.3236, 0.8323, 0.8316], ["O", 0.3802, 0.0444, 0.7449], ["Si", 0.7892, 0.4486, 0.8628], ["Si", 0.4101, 0.2094, 0.7505], ["O", 0.3942, 0.3992, 0.9683], ["O", 0.9389, 0.7135, 0.7367], ["P", 0.1806, 0.768, 0.8477], ["O", 0.058, 0.9714, 0.9585], ["O", 0.7223, 0.5039, 0.8396], ["P", 0.684, 0.7888, 0.6869], ["O", 0.9901, 0.5137, 0.7352], ["O", 0.0185, 0.7508, 0.9212], ["Si", 0.0066, 0.1974, 0.744], ["Si", 0.5703, 0.9184, 0.8936], ["O", 0.6636, 0.7012, 0.8522], ["P", 0.4164, 0.5993, 0.8134], ["O", 0.08, 0.706, 0.77], ["O", 0.9905, 0.4448, 0.6822], ["Si", 0.1561, 0.0373, 0.7898], ["O", 0.9582, 0.4374, 0.9626], ["P", 0.1219, 0.3347, 0.8964], ["O", 0.0307, 0.4536, 0.8086], ["O", 0.9179, 0.1072, 0.7707], ["O", 0.3128, 0.9747, 0.663], ["O", 0.7852, 0.7338, 0.68], ["Si", 0.5983, 0.5392, 0.8433], ["Si", 0.1237, 0.8897, 0.9412], ["O", 0.2465, 0.9865, 0.8071], ["Si", 0.4809, 0.9744, 0.7493], ["O", 0.5575, 0.6921, 0.6637], ["O", 0.0533, 0.7166, 0.8315], ["P", 0.0631, 0.6762, 0.7371], ["O", 0.0698, 0.0894, 0.8095], ["O", 0.5594, 0.0364, 0.9618], ["Si", 0.5308, 0.7298, 0.9431], ["Si", 0.0319, 0.5637, 0.6583], ["O", 0.3207, 0.5602, 0.7901], ["P", 0.9949, 0.1746, 0.6367], ["O", 0.7869, 0.6677, 0.6256], ["O", 0.4424, 0.9484, 0.8927], ["O", 0.3968, 0.6816, 0.9622], ["O", 0.1119, 0.3088, 0.9627], ["O", 0.5939, 0.6274, 0.9461], ["O", 0.1327, 0.2971, 0.6244], ["Si", 0.662, 0.8336, 0.838], ["O", 0.4063, 0.1719, 0.9648], ["O", 0.0259, 0.9018, 0.7735], ["Si", 0.6869, 0.0339, 0.9474], ["O", 0.0067, 0.1901, 0.6685], ["O", 0.6122, 0.2074, 0.6732], ["Si", 0.2972, 0.4025, 0.7332], ["O", 0.7378, 0.9365, 0.6819], ["O", 0.5046, 0.5225, 0.8154], ["O", 0.1884, 0.6532, 0.8666], ["O", 0.3719, 0.5743, 0.7309], ["O", 0.5816, 0.067, 0.7154], ["O", 0.5223, 0.7593, 0.818], ["Si", 0.2199, 0.5265, 0.8653], ["P", 0.952, 0.7415, 0.7709], ["Si", 0.3695, 0.9464, 0.8059], ["O", 0.8962, 0.1955, 0.8212], ["O", 0.0346, 0.1052, 0.72], ["O", 0.9251, 0.2561, 0.7248], ["O", 0.2535, 0.1491, 0.7671], ["O", 0.666, 0.4721, 0.6641], ["O", 0.502, 0.2488, 0.7153], ["P", 0.5067, 0.7126, 0.7401], ["O", 0.002, 0.5016, 0.6269], ["P", 0.9044, 0.698, 0.898], ["O", 0.2034, 0.8829, 0.8696], ["Si", 0.5898, 0.3132, 0.6532], ["O", 0.5402, 0.2686, 0.7734], ["P", 0.5192, 0.7662, 0.6411], ["Si", 0.7946, 0.6268, 0.6577], ["Si", 0.3129, 0.8423, 0.65], ["O", 0.6276, 0.0868, 0.766], ["O", 0.0006, 0.3301, 0.9154], ["O", 0.4234, 0.2547, 0.6515], ["O", 0.6638, 0.3431, 0.8838], ["Si", 0.1181, 0.1861, 0.6922], ["O", 0.1545, 0.3343, 0.7516], ["O", 0.9014, 0.8078, 0.8819], ["Si", 0.3242, 0.9951, 0.8905], ["O", 0.5156, 0.0898, 0.8138], ["O", 0.185, 0.8232, 0.9631], ["O", 0.4063, 0.3569, 0.7421], ["P", 0.6064, 0.2066, 0.7062], ["O", 0.849, 0.3577, 0.8479], ["O", 0.6335, 0.9157, 0.8635], ["O", 0.1779, 0.7496, 0.7175], ["O", 0.8678, 0.1833, 0.6261], ["Si", 0.7148, 0.5853, 0.946], ["O", 0.6119, 0.7193, 0.7142]]}, "definitions": "The barrier for holes is the channel's valence edge less the insulator's, and that for electrons is the insulator's conduction edge less the channel's. By our own rule, the glass's valence edge passes over one filled level for every 20 anions, which in oxides usually puts it 0.2 to 0.7 eV under the highest, and with nitrogen can put it further. Its conduction edge passes over up to as many empty levels that are spread over fewer than ten atoms.", "run_times": ["r²SCAN and HSE06 on the channel's crystal (4 atoms): 11 s on 16 vCPUs (Intel Xeon).", "melt, quench and vibrations of the glass with PET-MAD, 6 runs (107 atoms): 1,689 to 2,292 s each on 4 vCPUs (AMD EPYC).", "r²SCAN relaxation of the glass in the DFT code, 6 runs (107 atoms): 137 to 376 s each on 16 vCPUs (AMD EPYC).", "levels of the glass in the DFT code, once with HSE06 and twice with dielectric-dependent PBE0, 6 runs (107 atoms): 205 to 397 s each on 16 vCPUs (AMD EPYC, Intel Xeon).", "melt and quench of the insulator on the channel with PET-MAD, 10 runs (303 atoms): 661 to 2,036 s each on 16 vCPUs (AMD EPYC, Intel Xeon).", "r²SCAN relaxation of the stack in the DFT code, 10 runs (393 atoms): 378 to 1,848 s each on 16 vCPUs (AMD EPYC, Intel Xeon)."]}